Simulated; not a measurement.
{"material": "amorphous SiO₂/largely crystalline HfO₂ with an oxide layer of 50% Al and 50% W", "family": "dipole layers between amorphous silica and largely crystalline hafnia", "design": {"dopant": "Al", "codopant": "W", "share": 50}, "added_cations_1e14_per_cm2": {"Al": 3.63, "W": 3.63}, "method": "Learned potentials made this structure. NEP89 quenched the two films, and PET-MAD relaxed them, and then, with every mass set to 25 u, melted the middle of the stack at 5000 K, held it at 3200 K for 4.5 ps, cooled it to 1400 K in 9 ps and then to 100 K, and relaxed it. r²SCAN at 500 eV (PAW, Γ point, dipole correction) then relaxed it for up to 12 steps, towards 0.12 eV/Å. Atoms tagged 0 stayed where the potentials put them, and those tagged 2 moved as one body. The undoped stacks' and crystalline oxides' values were calculated beforehand in the DFT code, with the same PAW files. A threshold shift is the vacuum step of a blank, which is the same stack with a layer of HfO₂, less this stack's.", "check_against_measurements": "This method missed its check: for six elements, differences between mean shifts were 0.32 V off, where 0.25 was allowed and predicting no change gives 0.44. That supports a large change's direction, and not its size. The other quantities are unchecked. Measured with Al alone, in other stacks: +40 mV for each 10¹⁴/cm² (Suarez-Segovia et al., IEEE Electron Device Letters), and +0.12 V for 0.56 nm of its oxide (Zheng et al., IEEE Transactions on Electron Devices, 2022). No measured shift was compared for W.", "limits": "There is no silicon channel, gate metal or fixed charge, and the layer was put at the interface by hand. The potentials have no explicit long-range electrostatics. PET-MAD's energies favour large dipoles more than r²SCAN's do, so it probably exaggerates differences between layers. The slab's free faces can set its gap. The melt's height is fixed by an assumed volume for each oxide, which the added thickness mostly repeats.", "note": "This is one small glass. Its step scatters from glass to glass by 0.6 to 1.2 V, depending on the layer, so only the mean of many is a prediction. A state's shares are as the DFT code divides it among the atoms, and another division would give other shares.", "zero_of_the_shifts": "The blank only adds HfO₂ to HfO₂, which should shift nothing, yet its vacuum step lies 0.26 ± 0.05 V from that of the stack with no layer, for an unknown cause. So the zero of these shifts is unsure by about that much, and those from the blank were mostly more negative than the measured ones.", "threshold_shift_of_all_cells_V": {"mean": 0.095, "standard_error": 0.073, "cells": 124, "mean_from_the_stack_with_no_layer": 0.362}, "r2SCAN": {"vacuum_step_hafnia_less_silica_eV": -2.61, "slab_gap_eV": 2.756, "highest_filled_state_shares": {"O": 0.96, "Si": 0.03, "Hf": 0.0, "Al": 0.0, "W": 0.0}, "lowest_empty_state_shares": {"O": 0.39, "Si": 0.0, "Hf": 0.05, "Al": 0.01, "W": 0.55}, "threshold_shift_V": 0.984, "largest_force_left_eV_per_angstrom": 0.098, "dopants": {"Al": {"effective_coordination_number": 3.87, "oxygen_bond_angstrom": 1.756, "share_of_its_oxygens_on_Si": 0.4, "share_of_its_oxygens_on_Hf": 0.47}, "W": {"effective_coordination_number": 4.46, "oxygen_bond_angstrom": 1.834, "share_of_its_oxygens_on_Si": 0.11, "share_of_its_oxygens_on_Hf": 0.58}}, "Si_O_Si_bridges": 42, "oxygens_on_one_Si": 12, "O_O_bonds": 0}, "structure_from_the_learned_potentials": {"cell_angstrom": [10.5, 10.5, 30.0], "elements": "O Si O O O O O O O O O O O Si Si Si O O Si Si O O O O Si Si O Si Si O Si O Si O O O O Si O Si Si O O O Si O O O O O Si O O O O O O O Si O Si O Si O O Si Si Si Si O O O O Hf O O O Hf O O O Hf O O Hf O O Hf Hf O O Hf O O O O Hf O O O O Hf Hf O Hf O Hf Hf O Hf O O O Hf O O Hf O O Hf O O O Hf Hf O Hf O O O O Hf Hf O O Hf O O O O O Hf O O O O O O O O Al O Al O O O W W O W O O O O O Al Al O O W", "tags": "10011000111011110011001000001110011011000111110101101001111000011100110012112122211122112221111112212122222121121222112122112111221221122111222111111111111111111111111111", "positions_angstrom": [[7.583, 9.247, 12.235], [8.002, 7.991, 6.243], [7.133, 3.147, 7.614], [8.046, 6.426, 9.571], [1.3, 6.574, 10.707], [8.863, 3.274, 5.706], [6.727, 7.056, 5.857], [1.797, 2.548, 8.693], [9.506, 7.344, 12.018], [4.987, 6.33, 15.457], [7.257, 7.429, 14.434], [3.029, 1.208, 6.779], [10.345, 9.637, 12.001], [8.306, 1.411, 13.841], [10.251, 3.98, 11.819], [1.668, 3.291, 14.061], [7.755, 9.486, 5.582], [6.931, 1.698, 5.358], [5.105, 4.982, 11.611], [2.68, 8.208, 13.997], [6.109, 5.636, 7.99], [7.339, 0.576, 7.718], [0.259, 3.858, 10.284], [2.779, 5.827, 8.595], [5.842, 5.8, 6.402], [6.678, 1.872, 8.485], [9.803, 2.257, 8.162], [6.895, 0.259, 6.159], [4.604, 8.828, 9.597], [2.722, 1.573, 17.229], [0.515, 6.785, 12.104], [10.271, 7.116, 8.374], [10.006, 3.238, 6.844], [2.338, 9.762, 14.484], [5.885, 6.112, 10.773], [5.298, 10.439, 6.161], [7.299, 1.973, 9.981], [7.278, 2.819, 11.377], [10.113, 4.796, 7.29], [2.876, 5.554, 6.995], [8.895, 7.682, 9.033], [5.042, 9.707, 10.871], [8.646, 3.687, 11.705], [7.522, 0.204, 14.566], [9.001, 8.832, 11.641], [0.743, 3.034, 12.753], [8.03, 8.326, 7.828], [3.567, 5.219, 11.067], [1.516, 6.285, 6.41], [9.753, 1.152, 13.185], [0.295, 0.669, 11.972], [4.183, 9.732, 8.327], [5.873, 3.602, 11.199], [0.881, 2.665, 6.194], [4.234, 6.1, 6.272], [9.004, 8.908, 10.028], [2.571, 7.298, 15.361], [3.455, 7.81, 10.104], [2.792, 6.333, 10.128], [3.01, 3.944, 6.802], [10.464, 6.344, 6.951], [6.355, 4.455, 5.587], [4.367, 0.51, 7.365], [0.128, 5.312, 12.632], [10.463, 1.332, 10.517], [6.447, 6.497, 9.326], [2.219, 2.569, 7.113], [7.271, 3.165, 6.002], [0.338, 2.467, 9.427], [5.849, 7.964, 9.058], [9.401, 7.14, 5.944], [5.075, 1.674, 8.267], [7.252, 6.429, 17.088], [9.149, 9.916, 24.215], [3.958, 8.063, 20.98], [0.006, 7.274, 16.843], [5.649, 8.452, 22.821], [9.15, 3.529, 20.546], [2.149, 0.675, 22.635], [2.15, 3.201, 22.823], [7.399, 0.709, 24.59], [6.964, 6.422, 19.094], [8.001, 8.868, 16.797], [9.051, 7.506, 18.908], [7.398, 7.334, 23.111], [3.897, 5.96, 24.582], [4.315, 4.012, 16.296], [2.005, 3.824, 20.797], [2.149, 9.918, 24.216], [3.9, 8.768, 24.642], [9.147, 0.67, 22.632], [5.751, 9.071, 20.603], [7.412, 7.614, 20.997], [1.81, 5.56, 17.435], [2.962, 4.214, 13.898], [8.549, 5.123, 19.539], [6.966, 1.382, 19.295], [3.899, 0.71, 24.586], [2.149, 8.45, 22.824], [4.67, 0.569, 13.336], [5.65, 5.926, 22.63], [2.404, 3.66, 16.91], [3.899, 2.085, 23.115], [9.149, 3.196, 22.826], [5.649, 4.669, 24.211], [7.396, 3.52, 24.641], [3.897, 7.336, 23.113], [1.472, 0.47, 16.086], [7.398, 8.768, 24.638], [5.63, 9.516, 12.702], [3.582, 2.443, 20.976], [0.4, 3.517, 24.641], [7.466, 2.496, 20.955], [5.65, 9.919, 24.215], [9.15, 8.447, 22.823], [0.396, 5.958, 24.591], [9.04, 8.802, 20.493], [1.527, 7.44, 19.008], [9.152, 5.919, 22.63], [2.149, 8.708, 20.462], [2.143, 5.924, 22.632], [3.9, 3.519, 24.641], [5.333, 2.394, 18.477], [10.325, 5.894, 18.517], [0.398, 7.33, 23.116], [3.974, 7.424, 17.705], [3.583, 1.48, 19.216], [2.193, 1.759, 14.527], [0.4, 8.767, 24.642], [7.398, 5.961, 24.582], [1.045, 3.745, 15.476], [2.148, 4.668, 24.214], [7.398, 2.082, 23.116], [0.462, 2.591, 21.006], [9.789, 4.299, 17.3], [0.399, 2.082, 23.115], [5.649, 3.202, 22.82], [7.602, 10.201, 20.311], [5.572, 5.13, 18.833], [0.334, 8.188, 21.123], [5.652, 0.676, 22.634], [9.149, 4.667, 24.215], [0.397, 0.707, 24.586], [5.192, 0.276, 19.709], [7.234, 3.608, 17.009], [1.888, 0.671, 12.098], [5.688, 9.178, 15.968], [9.983, 9.797, 18.79], [7.549, 0.991, 17.33], [4.149, 8.251, 13.336], [4.4, 4.881, 14.6], [6.043, 8.176, 18.953], [2.969, 0.59, 13.405], [2.423, 10.43, 19.688], [1.885, 9.24, 17.13], [8.85, 2.406, 18.886], [8.896, 2.765, 16.916], [6.332, 7.428, 15.86], [10.221, 9.856, 15.853], [9.738, 8.873, 17.253], [5.328, 5.099, 13.183], [2.506, 3.396, 18.924], [7.252, 1.856, 12.683], [1.515, 7.591, 13.082], [0.517, 5.001, 20.144], [7.064, 10.29, 16.157], [5.606, 3.905, 17.613], [10.434, 1.692, 16.795], [8.596, 2.506, 15.069], [2.359, 7.423, 17.217]]}, "structure_after_r2SCAN": {"cell_angstrom": [10.5, 10.5, 30.0], "elements": "O Si O O O O O O O O O O O Si Si Si O O Si Si O O O O Si Si O Si Si O Si O Si O O O O Si O Si Si O O O Si O O O O O Si O O O O O O O Si O Si O Si O O Si Si Si Si O O O O Hf O O O Hf O O O Hf O O Hf O O Hf Hf O O Hf O O O O Hf O O O O Hf Hf O Hf O Hf Hf O Hf O O O Hf O O Hf O O Hf O O O Hf Hf O Hf O O O O Hf Hf O O Hf O O O O O Hf O O O O O O O O Al O Al O O O W W O W O O O O O Al Al O O W", "tags": "10011000111011110011001000001110011011000111110101101001111000011100110012112122211122112221111112212122222121121222112122112111221221122111222111111111111111111111111111", "positions_angstrom": [[7.559, 9.317, 12.203], [8.002, 7.991, 6.243], [7.133, 3.147, 7.614], [8.033, 6.445, 9.596], [1.23, 6.574, 10.659], [8.863, 3.274, 5.706], [6.727, 7.056, 5.857], [1.797, 2.548, 8.693], [9.435, 7.364, 12.018], [4.578, 6.338, 15.437], [6.718, 7.63, 14.286], [3.029, 1.208, 6.779], [10.318, 9.651, 11.997], [8.124, 1.306, 13.809], [10.114, 3.987, 11.765], [1.43, 3.279, 14.039], [7.755, 9.486, 5.582], [6.931, 1.698, 5.358], [5.015, 4.959, 11.609], [2.522, 8.242, 13.97], [6.109, 5.636, 7.99], [7.339, 0.576, 7.718], [0.176, 3.867, 10.256], [2.779, 5.827, 8.595], [5.842, 5.8, 6.402], [6.678, 1.872, 8.485], [9.803, 2.257, 8.162], [6.895, 0.259, 6.159], [4.58, 8.841, 9.623], [2.422, 1.445, 17.185], [0.433, 6.778, 12.044], [10.271, 7.116, 8.374], [10.006, 3.238, 6.844], [2.15, 9.78, 14.481], [5.873, 6.039, 10.783], [5.298, 10.439, 6.161], [7.261, 1.972, 9.985], [7.167, 2.809, 11.365], [10.113, 4.796, 7.29], [2.876, 5.554, 6.995], [8.895, 7.682, 9.033], [5.0, 9.669, 10.95], [8.512, 3.703, 11.691], [7.241, 0.114, 14.491], [8.967, 8.863, 11.622], [0.522, 2.991, 12.733], [8.03, 8.326, 7.828], [3.493, 5.258, 11.076], [1.516, 6.285, 6.41], [9.609, 1.082, 13.228], [0.214, 0.699, 11.99], [4.183, 9.732, 8.327], [5.74, 3.55, 11.219], [0.881, 2.665, 6.194], [4.234, 6.1, 6.272], [9.013, 8.918, 10.014], [2.252, 7.362, 15.341], [3.401, 7.835, 10.103], [2.739, 6.361, 10.109], [3.01, 3.944, 6.802], [10.464, 6.344, 6.951], [6.355, 4.455, 5.587], [4.367, 0.51, 7.365], [0.044, 5.304, 12.576], [10.419, 1.356, 10.528], [6.432, 6.485, 9.34], [2.219, 2.569, 7.113], [7.271, 3.165, 6.002], [0.327, 2.47, 9.417], [5.826, 7.955, 9.118], [9.401, 7.14, 5.944], [5.075, 1.674, 8.267], [6.87, 6.423, 16.932], [8.74, 9.788, 24.152], [3.558, 7.934, 20.917], [-0.353, 7.165, 16.769], [5.239, 8.325, 22.759], [8.772, 3.454, 20.506], [1.739, 0.548, 22.572], [1.74, 3.073, 22.761], [6.99, 0.582, 24.528], [6.625, 6.351, 18.965], [7.728, 8.825, 16.697], [8.668, 7.41, 18.817], [6.988, 7.206, 23.049], [3.488, 5.832, 24.52], [4.044, 3.926, 16.236], [1.611, 3.685, 20.727], [1.74, 9.79, 24.154], [3.491, 8.64, 24.58], [8.738, 0.542, 22.57], [5.358, 8.947, 20.531], [7.018, 7.496, 20.92], [1.537, 5.486, 17.355], [2.675, 4.266, 13.892], [8.176, 5.045, 19.478], [6.615, 1.278, 19.26], [3.49, 0.582, 24.524], [1.74, 8.323, 22.762], [4.578, 0.538, 13.422], [5.24, 5.799, 22.567], [2.127, 3.559, 16.845], [3.489, 1.957, 23.053], [8.739, 3.068, 22.764], [5.24, 4.541, 24.149], [6.986, 3.392, 24.579], [3.488, 7.208, 23.051], [1.141, 0.417, 16.016], [6.988, 8.64, 24.576], [5.606, 9.511, 12.788], [3.185, 2.314, 20.922], [-0.009, 3.389, 24.579], [7.08, 2.403, 20.903], [5.24, 9.791, 24.152], [8.741, 8.319, 22.761], [-0.013, 5.83, 24.529], [8.649, 8.693, 20.398], [1.11, 7.346, 18.957], [8.743, 5.792, 22.568], [1.754, 8.597, 20.409], [1.734, 5.796, 22.57], [3.49, 3.391, 24.579], [5.001, 2.313, 18.451], [9.952, 5.808, 18.465], [-0.011, 7.203, 23.054], [3.551, 7.507, 17.699], [3.236, 1.357, 19.154], [2.028, 1.786, 14.548], [-0.01, 8.639, 24.58], [6.989, 5.833, 24.52], [0.741, 3.682, 15.444], [1.739, 4.54, 24.152], [6.988, 1.955, 23.054], [0.056, 2.473, 20.954], [9.471, 4.224, 17.257], [-0.01, 1.954, 23.053], [5.239, 3.074, 22.758], [7.21, 10.093, 20.278], [5.23, 5.062, 18.726], [-0.072, 8.092, 21.073], [5.242, 0.548, 22.572], [8.74, 4.54, 24.153], [-0.013, 0.58, 24.524], [4.838, 0.168, 19.644], [6.929, 3.529, 16.96], [1.808, 0.731, 12.149], [5.337, 9.225, 16.065], [9.595, 9.708, 18.736], [7.258, 0.934, 17.295], [4.025, 8.286, 13.418], [4.152, 4.837, 14.571], [5.676, 8.089, 18.872], [2.879, 0.62, 13.456], [2.075, 10.311, 19.65], [1.305, 9.161, 17.114], [8.506, 2.331, 18.864], [8.585, 2.674, 16.9], [5.907, 7.476, 15.793], [9.858, 9.852, 15.739], [9.477, 8.825, 17.154], [5.155, 5.034, 13.205], [2.128, 3.278, 18.854], [7.125, 1.815, 12.647], [1.434, 7.596, 13.006], [0.137, 4.881, 20.082], [6.79, 10.25, 16.112], [5.303, 3.798, 17.552], [10.149, 1.628, 16.818], [8.33, 2.383, 15.064], [1.956, 7.342, 17.157]]}, "run_times": ["melt and quench of 2 cells with the learned potential PET-MAD, 64 runs (170 atoms): 2,884 to 5,459 s each on 4 vCPUs (AMD EPYC).", "r²SCAN relaxation, 127 runs (170 atoms): 126 to 1,342 s each on 16 vCPUs (AMD EPYC, Intel Xeon).", "HSE06 single point, 4 runs (170 atoms): 478 to 1,537 s each on 16 vCPUs (AMD EPYC, Intel Xeon)."]}